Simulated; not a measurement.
{"formula": "Li3AlMo2O6(AsO4)2", "space_group": "P-1", "property": "band gap", "method": {"name": "HSE06, without phonons or spin–orbit coupling, but for the values that name the coupling", "program": "dft"}, "notes": ["Coordinates of k are in the reciprocal axes of the conventional cell."], "values": {"band_gap_eV": 4.49, "gap_type": "direct", "valence_top_at": "zone-boundary point k = (0.5, 0, 0)", "conduction_bottom_at": "zone-boundary point k = (0.5, 0, 0)", "least_direct_gap_eV": 4.49, "band_gap_with_spin_orbit_eV": 4.48}, "structure": {"cell": {"a": 5.182, "b": 5.42, "c": 9.443, "alpha": 96.63, "beta": 101.77, "gamma": 106.2}, "sites": [["Li", "1a", 0, 0, 0], ["Li", "2i", 0.1856, 0.8851, 0.319], ["Al", "1h", 0.5, 0.5, 0.5], ["Mo", "2i", 0.4973, 0.3372, 0.8536], ["As", "2i", 0.1531, 0.7269, 0.677], ["O", "2i", 0.128, 0.3043, 0.4579], ["O", "2i", 0.133, 0.4779, 0.7684], ["O", "2i", 0.1596, 0.0033, 0.7911], ["O", "2i", 0.2788, 0.8337, 0.0927], ["O", "2i", 0.3241, 0.337, 0.038], ["O", "2i", 0.4349, 0.7922, 0.6068], ["O", "2i", 0.4449, 0.638, 0.3245]], "relaxed_in": "r²SCAN", "starting_structure": "a measured one from the Crystallography Open Database"}, "ground_state": {"method": "r²SCAN", "program": "dft", "energy_above_hull_meV_per_atom": 2, "band_gap_eV": 3.36, "magnetic_order": "none"}, "notes_on_the_results": {"notes": ["The valence bands are as high at the zone-boundary point k = (0.5, 0, −0.5), to within 0.01 eV.", "The gap with spin–orbit coupling is HSE06's, less the 0.01 eV that the coupling takes from the gap in r²SCAN on this structure."], "on_the_method": {"known_error": "In our tests on 35 oxides of early transition metals to which it gave over 4 eV, HSE06's gap was always wider than the measured one, mostly an edge of absorption, by 1.0 eV on average."}}, "run_times": {"this_property": ["HSE06 single point with band energies (22 atoms, 24 k-points, bands at 4 k-points): 21 s on 16 vCPUs (AMD EPYC).", "r²SCAN+SOC single point with band energies (22 atoms, 40 k-points, with a search for the band edges over many further k-points): 19 s on 16 vCPUs (AMD EPYC).", "Together these used 11 vCPU-minutes.", "Of these, the runs added for a study of the band edges with spin–orbit coupling (methods run: r²SCAN+SOC) used 5.1 vCPU-minutes.", "A calculation may also rest on runs that weren't added for it."]}}